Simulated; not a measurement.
{"formula": "BiGeTe3", "space_group": "P-31m", "property": "refractive index and optical absorption", "method": {"name": "r²SCAN+rVV10 by independent particles, moved to HSE06's gap, without excitons, local fields, phonons or spin–orbit coupling", "program": "dft", "known_error": "In our test on PbTe, whose gap spin–orbit coupling nearly closes, this method falsely made it a solar cell of 28% efficiency."}, "notes": ["Local fields would lower the index and the absorption most for light polarised perpendicular to its layers. In our tests on four layered semiconductors, that index less the one within the layers was 0.2 to 0.6 too high, so a large birefringence may be half the real one, and a small one many times too small or of the wrong sign. If p, d or f levels of Bi and Te form a band edge, spin–orbit coupling mixes them, which can shrink the spread between polarisations.", "The onsets share the error of HSE06's gap. In our tests on 56 compounds of Tl, Pb or Bi, HSE06 without spin–orbit coupling missed the measured gap by 0.5 eV on average, and was usually too wide.", "The remaining notes are on the crystal's structure and ground state.", "Without spin–orbit coupling, the gap in r²SCAN+rVV10 of a compound of Pb, Bi or Po can be far wider than the real one, as it is in PbTe and Bi₂Te₃.", "With spin–orbit coupling a gap in r²SCAN+rVV10 is usually too narrow, so it needn't be nearer the real one than the gap without."], "caution": "Some of these results are doubtful; see the notes after them.", "structure": {"cell": {"a": 7.359, "c": 7.258}, "sites": [["Bi", "2c", "1/3", "2/3", 0], ["Ge", "2e", 0, 0, 0.1661], ["Te", "6k", 0.3349, 0, 0.277]], "relaxed_in": "r²SCAN+rVV10", "starting_structure": "a calculated one, made by putting other elements into a structure from the Materials Project or the Crystallography Open Database and relaxing it with the learned potential PET-OMat"}, "values": {"refractive_index_at_long_wavelengths": 3.92, "electronic_permittivity": 15.4, "refractive_index_at_589_nm": 5.11, "refractive_index_at_589_nm_by_polarisation": {"across c": 5.43, "along c": 4.4}, "birefringence_at_long_wavelengths": 0.174, "birefringence_at_589_nm": 1.026, "abbe_number": null, "onset_of_direct_absorption_at_1_per_μm_eV": 1.12, "onset_above_band_gap_eV": 0.37, "onset_of_direct_absorption_at_10_per_μm_eV": 1.63, "direct_absorption_at_589_nm_per_μm": 25, "efficiency_of_an_ideal_solar_cell_0.5_μm_thick_by_direct_absorption_percent": 19.8}, "ground_state": {"method": "r²SCAN+rVV10", "program": "dft", "energy_above_hull_meV_per_atom": 0, "magnetic_order": "none"}, "notes_on_the_results": {"notes": ["Spin–orbit coupling takes much of HSE06's gap, so this spectrum, which lacks it, may be far from the real one.", "Every transition is moved up by 0.24 eV, which makes the least direct gap 0.76 eV, as in HSE06. That is also its band gap, to within 0.02 eV.", "The transition across r²SCAN+rVV10's least direct gap, at A, is allowed: its Kane energy 2|p|²/m is 1.15 eV, as a mean over polarisations (0.00 across c and 3.5 along c).", "Direct absorption that is under 1 per μm, but can still matter in a thick piece, begins at the least direct gap of 0.76 eV.", "Some polarisation reaches 1 per μm at 0.84 eV, and at 1.22 eV all of them do, a spread of 0.38 eV. By axis, it is first reached at 1.22 eV across c and 0.84 eV along c.", "Up to 8 eV, the mean ε₂, smoothed, has a peak of 26 at 2.9 eV.", "Light of 589 nm lies above the direct gap, so the index there is the real part of a complex one, which we haven't tested and which can change fast with the wavelength. The mean index doesn't rise from 656 nm to 486, where it is 4.97 and 4.71, so it has no Abbe number.", "Sunlight (AM1.5G) offers 57.8 mA/cm² above the band gap of 0.75 eV, of which a film 500 nm thick on a mirror, with no reflection at its front, absorbs 46.5. With only the radiative loss of a perfect absorber with that gap, a film's efficiency would be 19.8%.", "Spin–orbit coupling, which is left out, narrows the least direct gap by 0.68 eV, and may move the onsets by as much. A solar cell's efficiency could be far from this one.", "Spin–orbit coupling may invert these bands, which would make this spectrum's edge false."]}, "run_times": {"this_property": ["HSE06 single point with band energies (10 atoms, 4×4×4 k-mesh, bands at 1 k-point): 37 s on 16 vCPUs (AMD EPYC).", "r²SCAN+rVV10 single point with independent-particle optics, 2 runs (10 atoms, 5×5×5 k-mesh): 27 s (1 k-point for the optics, 17 empty bands) and 8.1 min (59 empty bands) on 4 vCPUs (AMD EPYC).", "Together these used 44 vCPU-minutes."]}}